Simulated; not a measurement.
{"material": "amorphous Si₆₄Ba₃₆ oxynitride with 49% N", "family": "silicate glasses and oxynitrides", "design": {"base": "Si", "second": "Ba", "second_percent": 36, "third": null, "third_percent": 0, "fourth": null, "fourth_percent": 0, "nitrogen": 49}, "nominal_atomic_percent": {"Ba": 15.54, "N": 27.85, "O": 28.99, "Si": 27.62}, "method": "The learned potential PET-MAD-S 1.6 cooled 6 melts of about 100 atoms (starting temperature 3800 to 4400 K) at 84 to 96 K/ps, with its pressure corrected to DFT's, to 45% of their starting temperature, and then to 300 K in a few ps. r²SCAN+rVV10 then relaxed each glass's atoms and volume at 0 K. Springs kept the hot anions from pairing. So fast a quench leaves more disorder than a real glass has, and the composition may really crystallise or unmix. VASP then calculated the cells in r²SCAN+rVV10 at one k-point, without spin. A cell counts as relaxed if no force is over 0.15 eV/Å. A learned potential proposes how the ions follow a strain or a field, and directions in which it slides are pinned. That can leave one cell's modulus a fifth too high. The moduli are Voigt's averages, an upper bound. Neighbours are counted within 1.32 times the cation's usual distance to its three nearest anions, and their means are over the cations. The mean bond length averages each kind of bond's median. The formation energy is from the elements' crystals and molecules, whose runs had their own cutoff and k-meshes, with no correction. The electrons' responses are plain r²SCAN's. The spectrum is of independent electrons on a finer mesh, with the empty bands raised by HSE06's shift. Tauc's line is fitted where α is 30,000 to 200,000 per cm, and no gap is given where it ends well below the cells' lowest transitions. The index is at 633 nm, from ε∞ in a finite field, with that spectrum's dispersion.", "check_against_measurements": {"summary": "Against measurements on dense films and bulk glasses of oxides and oxynitrides, this method's mean error, and its root-mean-square error in a change, were: density 1% low and 5% (45 cases); Young's modulus 18% low and 21% (29 cases); index 1% high and 3% (34 cases); dielectric constant κ 3% low and 37% (76 cases); Tauc gap 13% low and 23% (31 cases, and 1 with no value). Over amorphous materials of all sorts, they were 1% high and 2% for 50 bond lengths, and 1% high and 13% for 53 coordination numbers. No formation energy or thermal conductivity was compared.", "properties": {"density": {"bar": "met", "least_change_taken_as_resolved": "12%"}, "Young's modulus": {"bar": "missed, with an error in a change of 21% (23% among films), against a bar of 11% and 64% for predicting no change", "least_change_taken_as_resolved": "26%"}, "refractive index": {"bar": "missed, with an error in a change of 4.1% among films, against a bar of 3.5% and 19% for predicting no change", "least_change_taken_as_resolved": "7%"}, "dielectric constant κ": {"bar": "missed, with an error in a change of 37% (45% among films), against a bar of 15% and 90% for predicting no change", "least_change_taken_as_resolved": "57%"}, "Tauc gap": {"bar": "missed, with an error in a change of 23%, against a bar of 9% and 39% for predicting no change", "least_change_taken_as_resolved": "26%"}, "mean bond length": {"bar": "missed, with an error in a change of 2.7% among films, against a bar of 2% and 22% for predicting no change", "least_change_taken_as_resolved": "4%"}, "mean coordination number": {"bar": "missed, with an error in a change of 13% (15% among films), against a bar of 10% and 69% for predicting no change", "least_change_taken_as_resolved": "17%"}}}, "density_g_per_cm3": {"mean": 4.037, "standard_error": 0.031, "cells": 6}, "youngs_modulus_gpa": {"mean": 81.976, "standard_error": 2.938, "cells": 6}, "refractive_index": {"mean": 1.843, "standard_error": 0.006, "cells": 4}, "static_dielectric_constant": {"mean": 10.984, "standard_error": 0.367, "cells": 4}, "tauc_gap_ev": {"mean": 4.412, "standard_error": 0.2, "cells": 4}, "mean_coordination": {"mean": 5.262, "standard_error": 0.063, "cells": 6}, "mean_bond_length_angstrom": {"mean": 2.306, "standard_error": 0.019, "cells": 6}, "formation_energy_ev_per_atom": {"mean": -2.166, "standard_error": 0.013, "cells": 6}, "reuss_lower_bound_on_youngs_modulus_gpa": 73.615, "neighbours": {"Ba": {"N": {"number": 3.28, "median_distance_angstrom": 2.937}, "O": {"number": 4.269, "median_distance_angstrom": 2.847}}, "N": {"Ba": {"number": 1.815, "median_distance_angstrom": 2.937}, "Si": {"number": 2.345, "median_distance_angstrom": 1.718}}, "O": {"Ba": {"number": 2.269, "median_distance_angstrom": 2.847}, "Si": {"number": 1.554, "median_distance_angstrom": 1.661}}, "Si": {"N": {"number": 2.359, "median_distance_angstrom": 1.718}, "O": {"number": 1.629, "median_distance_angstrom": 1.661}}}, "spectrum": {"note": "Near and below the gap it includes the defect states that so fast a quench leaves.", "photon_energy_ev": [3.4, 3.9, 4.4, 4.9, 5.4, 5.9, 6.4, 6.9, 7.4], "epsilon_2": [0.0, 0.006, 0.061, 0.177, 0.389, 0.784, 1.251, 1.825, 2.355]}, "notes_on_the_results": {"remarks": ["HSE06's highest filled and lowest empty levels at Γ, which may be a defect's, lie 3.99, 3.57, 3.66, 4.03 eV apart in the cells. It puts the six levels on each side of the gap 0.90 eV further apart, on average, than r²SCAN does.", "Tauc's line is fitted to the cells' mean r²SCAN spectrum of independent electrons, raised by that much, where α is 30,000 to 200,000 cm⁻¹. α first reaches 10,000 cm⁻¹ at 4.65 eV and 100,000 cm⁻¹ at 5.85 eV.", "The cells' own indices are 1.826, 1.850, 1.847, 1.848, and those cells' mean density is 4.030 g/cm³."]}, "run_times": ["melt and quench on the learned potential PET-MAD-S 1.6 (with VASP's single points, to correct its pressure), 6 runs (99 to 102 atoms): 5,665 to 8,464 s each on 4 vCPUs (AMD EPYC).", "r²SCAN+rVV10 relaxation in VASP, 6 runs (99 to 102 atoms): 362 to 2,403 s each on 16 vCPUs (AMD EPYC).", "r²SCAN response to a field in VASP, 4 runs (99 to 102 atoms): 1,705 to 1,899 s each on 16 vCPUs (AMD EPYC).", "r²SCAN+rVV10 force constants in VASP, 4 runs (99 to 102 atoms): 502 to 885 s each on 16 vCPUs (AMD EPYC, Intel Xeon).", "r²SCAN+rVV10 elastic constants in VASP, 6 runs (99 to 102 atoms): 849 to 1,385 s each on 16 vCPUs (AMD EPYC, Intel Xeon).", "HSE06 levels in VASP, 4 runs (99 to 102 atoms): 196 to 296 s each on 16 vCPUs (AMD EPYC, Intel Xeon).", "r²SCAN optical spectrum in VASP, 4 runs (99 to 102 atoms): 685 to 1,189 s each on 16 vCPUs (AMD EPYC)."]}